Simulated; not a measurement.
{"formula": "ScNi15Al4", "space_group": "P4/mmm", "property": "plasma frequency and Fermi velocity", "method": {"name": "r²SCAN", "program": "The DFT code and BoltzTraP2 26.3.1", "known_error": "In our tests on 28 metals, its plasma frequencies missed the measured ones by 13% in the median and were mostly too high, most of all in the magnets Fe and FeSn, at 1.7 and 2.6 times the measured."}, "notes": ["BoltzTraP2 interpolated the bands from 1512 irreducible k-points. The sums over the Fermi surface are at 300 K, without spin–orbit coupling. The plasma frequency is Drude's, unscreened. All electrons are taken to have one mean free path λ, which isn't calculated. Correlations that make electrons heavier are left out.", "These are the figures of the magnetic order that is given, and can change much with that order."], "caution": "The crystal's structure or ground state is in some doubt; see the notes after the results.", "values": {"plasma_frequency_eV": 3.32, "rms_fermi_velocity_1e5_m_per_s": 2.97, "resistivity_times_mean_free_path_1e-16_ohm_m2": 15.5, "lowest_plasma_frequency_eV": 2.51, "highest_plasma_frequency_eV": 3.66, "resistivity_times_mean_free_path_along_best_axis_1e-16_ohm_m2": 12.9, "resistivity_times_mean_free_path_along_worst_axis_1e-16_ohm_m2": 26.1, "spin_polarisation_of_current_percent": 1}, "structure": {"cell": {"a": 3.566, "c": 17.681}, "sites": [["Sc", "1a", 0, 0, 0], ["Ni", "1c", 0.5, 0.5, 0], ["Ni", "2e", 0, 0.5, 0.5], ["Ni", "2h", 0.5, 0.5, 0.2051], ["Ni", "2h", 0.5, 0.5, 0.4016], ["Ni", "4i", 0, 0.5, 0.108], ["Ni", "4i", 0, 0.5, 0.303], ["Al", "2g", 0, 0, 0.2053], ["Al", "2g", 0, 0, 0.4016]], "relaxed_in": "r²SCAN", "starting_structure": "a calculated one from the Alexandria database"}, "ground_state": {"method": "r²SCAN", "program": "dft", "energy_above_hull_meV_per_atom": 8, "magnetic_order": "ferromagnetic", "kind_of_order_is_decided_in_this_method": false}, "notes_on_the_results": {"notes": ["The plasma frequency is 3.66 eV in the ab plane and 2.51 along c, with a root mean square of 3.32.", "The resistivity times λ is 12.9 × 10⁻¹⁶ Ω m² in the ab plane and 26.1 along c, with a harmonic mean of 15.5.", "The mean plasma frequency is 2.37 eV for the majority spin and 2.33 eV for the minority spin, which add in squares. In these sums the two spins have 0.10 and 0.44 states per eV and atom, with root-mean-square velocities of 4.92 and 2.31 × 10⁵ m/s. With one relaxation time, the current's spin polarisation is 1%, in favour of the majority spin.", "The remaining notes are on the crystal's structure and ground state.", "The magnetic order is undecided, since the lowest states are too close to rank with confidence. DFT often gives a metal weak moments that the real one lacks, so this one's may not be real."]}, "run_times": {"this_property": ["r²SCAN single point with band energies, 22 runs (20 atoms, 968 k-points, spin-polarised): from 46 s (bands at 108 k-points) to 2.9 min (bands at 160 k-points) on 16 vCPUs, summing to 47 min.", "BoltzTraP2, band interpolation and Boltzmann transport, 5 runs (20 atoms, 36 bands): from 9 s (45 irreducible k-points) to 38 s (1,512 irreducible k-points) on 4 vCPUs (AMD EPYC), summing to 83 s.", "Together these used 13 vCPU-hours."]}}